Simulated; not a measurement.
{"formula": "Cu3Mg2SbO6", "space_group": "R-3c", "property": "band gap under pressure", "method": {"name": "r²SCAN, from cells of slightly less and more volume with the shape and atoms relaxed, at 0 K", "program": "dft", "known_error": "In our tests of r²SCAN on nine mostly stiff crystals without moments, the gap's dE/d ln V was on average 1.0 eV from the measured one and its dE/dP 7 meV per GPa, though a soft crystal's error per GPa can be many times that."}, "notes": ["The slopes leave out spin–orbit coupling, which can change them.", "The remaining notes are on the crystal's structure and ground state.", "r²SCAN puts Cu's and Ag's filled d levels too high, so such a compound's gap is typically 0.8 to 1.5 eV too narrow, and can close."], "structure": {"cell": {"a": 5.351, "c": 34.383}, "sites": [["Cu", "18e", 0.3482, 0, 0.25], ["Mg", "12c", 0, 0, 0.1671], ["Sb", "6b", 0, 0, 0], ["O", "36f", 0.0012, 0.3203, 0.5299]], "relaxed_in": "r²SCAN", "starting_structure": "a calculated one from the Open Quantum Materials Database"}, "values": {"gap_slope_with_pressure_meV_per_GPa": 24.9, "gap_slope_with_log_volume_eV": -3.01, "least_direct_gap_slope_with_log_volume_eV": -3.01, "hydrostatic_bulk_modulus_GPa": 121}, "ground_state": {"method": "r²SCAN", "program": "dft", "energy_above_hull_meV_per_atom": 0, "band_gap_eV": 1.43, "band_gap_with_spin_orbit_eV": 1.43, "magnetic_order": "none"}, "notes_on_the_results": {"notes": ["With 2% less and more volume (steps of 0.02 in ln V), and the shape and atoms relaxed, the pressure changes by +2.52 and −2.31 GPa, which is a bulk modulus of 121 GPa. Each 1% of volume changes a by 0.45% and c by 0.11%.", "The r²SCAN gap changes by +60 meV when squeezed and by −60 meV when stretched, so dE/d ln V is −3.01 eV and dE/dP is 24.9 meV per GPa.", "The gap stays direct, so the least direct gap has nearly the same slope."]}, "run_times": {"this_property": ["r²SCAN relaxation in a fixed cell, 5 runs (24 atoms, 196 k-points): from 12 s (1 step) to 22 s (4 steps) on 16 vCPUs (AMD EPYC), summing to 79 s.", "r²SCAN single point with band energies, 2 runs (24 atoms, 49 k-points, bands at 25 k-points): 19 to 20 s each on 4 vCPUs (AMD EPYC).", "r²SCAN single point with band energies (24 atoms, 49 k-points, bands at 30 k-points): 9 s on 16 vCPUs (AMD EPYC).", "Together these used 26 vCPU-minutes."]}}